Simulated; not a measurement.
{"formula": "Ba8As3PI4", "space_group": "R-3m", "property": "Bader charges", "method": {"name": "r²SCAN+rVV10, with Bader's analysis of the density", "program": "our DFT code", "known_error": "In our tests on over 100 crystals, our DFT code's and VASP's mean charges of an element differed by 0.01 e in the median, and by about 0.3 e at most, in perchlorates, where our DFT code's match a calculation with all the electrons."}, "notes": ["A Bader charge is not an oxidation state: in a salt it's usually smaller, and in an alloy it also counts how the atoms share the space.", "Our own script averages the atoms' charges, and gives any maximum of the density on a bond between two like atoms of a non-metal or metalloid to those atoms.", "The values leave out spin–orbit coupling.", "The remaining notes are on the crystal's structure and ground state.", "The gap in r²SCAN+rVV10 is typically 20 to 30% too narrow, by our tests."], "values": {"mean_charges_e": {"Ba": 1.35, "As": -1.87, "P": -1.91, "I": -0.82}, "mean_basin_volumes_Å3": {"Ba": 30.5, "As": 47.8, "P": 45.3, "I": 55.5}}, "structure": {"cell": {"a": 9.581, "c": 24.705}, "sites": [["Ba", "6c", 0, 0, 0.2351], ["Ba", "18h", 0.165, 0.835, 0.568], ["As", "9d", 0.5, 0, 0.5], ["P", "3b", 0, 0, 0.5], ["I", "3a", 0, 0, 0], ["I", "9e", 0.5, 0, 0]], "relaxed_in": "r²SCAN+rVV10", "starting_structure": "a calculated one from the Alexandria database"}, "ground_state": {"method": "r²SCAN+rVV10", "program": "our DFT code", "energy_above_hull_meV_per_atom": 1, "magnetic_order": "none"}, "run_times": {"this_property": ["Our DFT code, r²SCAN+rVV10 single point with Bader charges (16 atoms, 4×4×4 k-mesh): 78 s on 4 vCPUs (Intel Xeon)."]}}